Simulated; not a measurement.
{"formula": "Sr2YbNbO6", "space_group": "P2_1/c", "property": "relaxed structure and ground state", "method": {"name": "BLYP", "program": "dft", "in_general": "The crystal is relaxed with density functional theory in a plane-wave PAW code, using BLYP, a GGA functional, with spin. DFT starts from a learned potential's guess (PET-MAD or PET-OMat) where that lies near the starting structure, and from the starting structure too where the guess goes far. A few collinear magnetic orders are tried wherever a moment survives, and the relaxation keeps the starting symmetry unless such an order lowers it. All this is at 0 K, for perfectly ordered crystals, without zero-point energy, spin–orbit coupling, a Hubbard U or long-range dispersion forces.", "caveats": ["The ground state's runs didn't search the filling of the open d or f shell, so a state of lower energy, perhaps with a gap, may have been missed."]}, "notes": ["Yb's 4f electrons are in the valence. Functionals often place such levels poorly, and we haven't tested BLYP on them."], "caution": "Some of these results are doubtful; see the notes after them.", "structure": {"cell": {"a": 5.879, "b": 5.947, "c": 10.183, "beta": 125.05}, "sites": [["Sr", "4e", 0.2576, 0.0358, 0.7496], ["Yb", "2a", 0, 0, 0], ["Nb", "2d", 0.5, 0, 0.5], ["O", "4e", 0.1841, 0.0255, 0.2643], ["O", "4e", 0.2667, 0.7004, 0.0396], ["O", "4e", 0.3484, 0.2266, 0.0456]], "relaxed_in": "BLYP", "starting_structure": "a measured one from the Crystallography Open Database", "before_relaxation": {"space_group": "P2_1/c", "cell": {"a": 5.791, "b": 5.822, "c": 10.031, "beta": 125.13}, "sites": [["Sr", "4e", 0.2549, 0.0271, 0.7489], ["Yb", "2a", 0, 0, 0], ["Nb", "2d", 0.5, 0, 0.5], ["O", "4e", 0.192, 0.015, 0.262], ["O", "4e", 0.265, 0.699, 0.035], ["O", "4e", 0.338, 0.227, 0.037]]}}, "values": {"volume_Å3_per_atom": 14.57, "density_g_per_cm3": 6.12, "formation_energy_eV_per_atom": -3.091, "band_gap_eV": 0.0, "magnetic_order": "ferromagnetic", "net_spin_moment_μB_per_formula_unit": 1.0, "largest_atomic_spin_moment_μB": 0.83}, "measured": ["Measured at 295 K: a = 5.791 Å, b = 5.822 Å, c = 10.031 Å and β = 125.13° (Yang et al., Acta Crystallographica B, 1999; COD 2003132). The relaxed volume is 5.4% larger. In the measured cell, the relaxed fractional coordinates put every atom within 0.09 Å of its measured place."], "notes_on_the_results": {"notes": ["Relaxed Sr₂YbNbO₆: space group P2_1/c, 20 atoms in the primitive cell, 14.57 Å³ per atom, 6.12 g/cm³", "Neighbours: Sr has 8 O at 2.54 to 2.97 Å [2 more O at 3.38 Å]. Yb has 6 O (2 at 2.25, 2 at 2.26 and 2 at 2.27 Å) [YbO₆ octahedron]. Nb has 6 O (2 at 2.02 and 4 at 2.03 Å) [NbO₆ octahedron]. O1 has 1 Nb at 2.03 Å, 1 Yb at 2.26 Å and 2 Sr at 2.54 and 2.66 Å. O2 has 1 Nb at 2.02 Å, 1 Yb at 2.25 Å and 3 Sr (1 at 2.58, 1 at 2.83 and 1 at 2.95 Å). O3 has 1 Nb at 2.03 Å, 1 Yb at 2.27 Å and 3 Sr (1 at 2.57, 1 at 2.81 and 1 at 2.97 Å). The shortest Sr–Yb distance is 3.46 Å and Sr–Nb 3.46 Å.", "Formation energy: −3.091 eV per atom, from fcc Sr (space group Fm-3m), fcc Yb (space group Fm-3m), bcc Nb (space group Im-3m) and O₂ molecules.", "Magnetism: undecided, since the lowest states are too close to rank with confidence. One has opposed spins and no net moment, and the results here are for another, which is ferromagnetic, with a net moment of 1.00 μB per formula unit (μ₀M = 0.080 T). The moments within atomic spheres, whose radii are about 0.4 of each atom's shortest bond and so grow with it, are Yb 0.83 μB.", "This is the lowest state found from nine collinear starts. On the structure relaxed from parallel spins, rougher runs with fewer k-points give the states these energies in meV per Yb, by the share of Yb–Yb pairs that are opposed: parallel, 0; none at 5.88 Å, half at 5.90 Å and none at 5.95 Å, +1.2; all at 5.88 Å, half at 5.90 Å and all at 5.95 Å, +1.5; none at 5.88 Å, all at 5.90 Å and none at 5.95 Å, +1.5. With the full k-points, and relaxed only where that promised a gain, the best other state of short period lies 1.4 meV per Yb higher. An order that turns over less often, as with two layers up and two down, or unevenly, as with one spin in four, lies closer to parallel spins, at +1.2 meV per Yb with the full k-points, but isn't counted as the best other state. The list leaves out further states, from +1.8 up.", "Band gap (BLYP): none, or under 0.05 eV, as the valence and conduction bands touch or nearly do. They are at most 0.04 eV apart, and the search goes no further. The density of states at the Fermi level, averaged over about 0.1 eV, is 0.36 per eV per atom. Its spin polarisation is 100%, in favour of the minority spin. It is a half-metal: the majority spin has a gap of 3.11 eV, with the Fermi level 0.35 eV above the gap's lower edge."]}, "run_times": {"this_calculation": ["BLYP single point, 4 runs (20 atoms): from 17 s (72 k-points, light settings) to 1.9 min (36 k-points, spin-polarised) on 4 vCPUs (Intel Xeon), summing to 5.4 min.", "BLYP single point, 11 runs (spin-polarised): from 22 s (40 atoms, 32 k-points, light settings) to 6.7 min (40 atoms, 144 k-points) on 16 vCPUs, summing to 18 min.", "BLYP relaxation (20 atoms, 150 k-points, spin-polarised, 8 steps): 2.0 min on 16 vCPUs (AMD EPYC).", "BLYP single point with band energies, 2 runs (20 atoms, 288 k-points, spin-polarised): 50 s (bands at 11 k-points) and 2.5 min (bands at 251 k-points) on 16 vCPUs.", "Together these used 6.7 vCPU-hours."]}}